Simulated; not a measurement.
{"formula": "Ba11In6O3", "space_group": "I4/mcm", "property": "phonon-limited electrical resistivity", "method": {"name": "An attempt at harmonic phonons and their coupling to the electrons by linear response in PBEsol, without spin–orbit coupling, and then at the Boltzmann equation, whose result our own script scales to the converged plasma energy", "program": "dft", "known_error": "In our tests on 16 compounds, which were without spin–orbit coupling, it gave 0.45 to 1.6 times the measured resistivities, and typically 0.75 times. Those runs had passed the checks that this one failed."}, "notes": ["It's in PBEsol since the DFT code's linear response in r²SCAN, as we've set it up, could have outlasted the time that we give a run."], "caution": "Some of these results are doubtful; see the notes after them.", "values": {"resistivity_300K_microohm_cm": null}, "structure": {"cell": {"a": 15.482, "c": 11.21}, "sites": [["Ba", "4c", 0, 0, 0], ["Ba", "8h", 0.2305, 0.7305, 0], ["Ba", "16i", 0.1261, 0.1261, 0.25], ["Ba", "16l", 0.1256, 0.6256, 0.2971], ["In", "8h", 0.0656, 0.5656, 0], ["In", "16k", 0.0008, 0.7571, 0], ["O", "4a", 0, 0, 0.25], ["O", "8e", 0.25, 0.25, 0.25]], "relaxed_in": "r²SCAN", "starting_structure": "a calculated one from the Materials Project"}, "ground_state": {"method": "r²SCAN", "program": "dft", "energy_above_hull_meV_per_atom": 0, "magnetic_order": "none"}, "notes_on_the_results": {"notes": ["No value is given. It is a semimetal or a poor metal, with a plasma energy of 1.3 eV in PBEsol, whose few carriers depend too much on the functional and the mesh.", "The run's numbers follow all the same. They may be far off.", "The DFT code relaxed the crystal again in PBEsol, where its volume is 4.9% smaller. Linear response gave its harmonic phonons and their coupling to the electrons, on a mesh that stands for a supercell 11 Å wide. The electrons' smearing of 0.4 eV, with which the phonons were calculated, can hide a weak charge-density wave. For the sums over the Fermi surface, the phonons and their coupling were interpolated onto a much denser mesh.", "By the Boltzmann equation, phonons give a perfect crystal 303 μΩ cm at 300 K, as the inverse of its mean conductivity. It is 554 in the plane of a and b, and 159 along c.", "Carriers, in PBEsol: a plasma energy of 1.35 eV, 0.58 states per eV per atom at the Fermi level, and a root mean square speed of 0.20 × 10⁶ m/s. The plasma energy is a root mean square over directions. It is 0.910 in the plane of a and b, and 1.94 along c.", "Scattering: λ = 0.46, and λ_tr = 0.46 with each collision counted by how much it turns the current. Half of λ_tr comes from phonons under 6.5 meV. The lifetime, by Drude's formula, is 8.91 fs.", "In μΩ cm, the resistivity is 1207 λ_tr over the square of the plasma energy in eV, times 0.99 for how fully 300 K excites the phonons, and times 1.01 for the rest: the current favours the states that scatter least, and the bands change within kT of the Fermi level. With only the temperature and the phonons' excitation changed, as in Ziman's formula, it rises by 0.339% per K at 300 K, and falls to 69.5 μΩ cm at 77 K, where that formula errs high. Half of the resistivity at 77 K comes from phonons under 6.2 meV.", "The mean free path, weighted by the current, is 2.24 nm. That is so short that a real crystal's resistivity would begin to saturate, below this value. A square wire 8 nm wide along c, the best of three directions at right angles, would have 187 μΩ cm, if its walls scatter every electron diffusely. Wires in other directions may differ: in our two tests on cubic metals, they gave up to 7% more in NiAl, and about twice as much in ReO₃.", "By Drude's formula, the resistivity is scaled from the plasma energy on the Fermi surface's mesh to the converged one. The mean free path isn't scaled, and its change with the mesh isn't given. With an eighth of the points on the mesh for the Fermi surface, the resistivity comes out 4% lower, and changes by up to 4% along single directions, and the wire's differs by 3%. The full mesh's density of states is within 3% of the converged one. The phonons' own mesh wasn't refined. The phonons were calculated directly at none of the wavevectors that would double the primitive cell, so an instability there could be missed."]}, "run_times": {"this_property": ["PBEsol single point (40 atoms, 2×2×2 k-mesh): 23 s on 4 vCPUs (AMD EPYC).", "PBEsol single point (40 atoms, 96 k-points): 27 s on 16 vCPUs (AMD EPYC).", "PBEsol relaxation (40 atoms, 45 k-points, 5 steps): 24 s on 16 vCPUs (AMD EPYC).", "PBEsol DFPT electron–phonon coupling with its ground state, Boltzmann resistivity and Eliashberg equations (40 atoms, 3×3×3 k-mesh, 1×1×1 q-mesh, 8×8×8 fine k- and q-mesh): 4.4 h on 60 vCPUs (Intel Xeon).", "Together these used 262 vCPU-hours."]}}